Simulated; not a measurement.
{"step": "CH3F* → CH3* + F*", "face": "CoSi₂(111)", "about": "Part of a network of reactions for the thermal atomic layer deposition of CoSi2 on itself. The slab was cut from the crystal at rev-vdW-DF2's lattice (a = 5.349 Å), and is 10.7 Å thick, with its lowest 50% of atoms held and Si outermost. In rev-vdW-DF2 it had the lowest surface energy of 18 endings of 9 low-index faces that aren't polar, each in its smallest cell, at chemical potentials midway between those of the film's equilibria with its two neighbouring solids. In rev-vdW-DF2's tests of this slab with Cl, CO and an adatom, a finer k-mesh than the energies' moved an energy of adsorption by up to 0.02 eV (1.6%), a wider cell (where the site was the same) by 0.01 eV (1.2%), and more held layers by 0.09 eV (7.5%), where the percentages are of those energies' mean size.", "method": "Plane-wave PAW DFT in our DFT code. rev-vdW-DF2 made the structures and vibrations, from starts that learned potentials proposed, and r²SCAN+rVV10, optB88-vdW and RPBE are single points on those structures. optB88-vdW is close kin to rev-vdW-DF2, so their agreement shows little, and RPBE has no dispersion, so it binds large fragments too weakly. A star marks what is adsorbed. Each fragment is alone in its cell on a clean face, where a film that grows is crowded and rough. Energies are electronic, with no zero-point energy unless they say so. The slab is Co36Si72, with its lowest 54 atoms held, in a cell of 1.12 nm² by 27.5 Å, with a dipole correction. Its k-mesh is 2×2 shifted for structures and 3×3 shifted for energies, which are extrapolated from a Gaussian smearing of 0.2 eV. Each energy had a search for lower electronic states. rev-vdW-DF2's also tested for a magnet, and the other methods have spin only where it found one. Wavenumbers are with the slab held still, so by the reduced mass the stretch of a bond to one of its atoms is too low, by up to about half where that atom is much the lighter. Reactants and products are each at their lowest found, and apart, from runs that aren't among those timed here. Free molecules and solids were relaxed in rev-vdW-DF2 too, in cells and meshes of their own, and each method has one cutoff for them and the slab. Atoms count as bonded within 1.22 times the sum of their covalent radii plus 0.1 Å, and hollows of different stacking aren't told apart.", "search": "The learned potential PET-MAD began 18 scans and 40 guesses with the bonds half made, and refined the lowest, which it also tried at 24 other places. Another learned potential climbed from 32 copies of the lowest tops. DFT tried 4 of the lowest paths, and a lower one may exist. Moves between sites and conformers are taken to be faster than the step. One calculator jumped between all these structures, which is the likely cause of any warning on its trajectory's energy.", "known_errors": ["Against 15 barriers of small molecules on Ru, Rh, Ir and NiAl, derived from measurements (three are those of functionals that match molecular beams, one of them RPBE), the mean absolute error was 0.41 eV (46% of the mean size) in rev-vdW-DF2, 0.50 (55%) in r²SCAN+rVV10, 0.35 (39%) in optB88-vdW and 0.16 (18%) in RPBE. On average rev-vdW-DF2 put the 7 from the gas 0.56 eV (77%) too low, the 5 splittings on the surface 0.29 eV (31%) too low and the 3 recombinations 0.28 eV (22%) too high. In rev-vdW-DF2, 29 differences between them of over 0.2 eV (0.87 on average) were 58% off, and 86% had the right sign. So rev-vdW-DF2 missed our pass mark (0.2 eV and 25%, with differences under 50% off and 85% right in sign). RPBE met it. Trends between faces are barely tested. No measured case had a halogen, a precursor or a large ligand, or was on Mo or a silicide.", "A random 162 steps were searched again on PET-MAD alone, about three times as hard and from another seed. In rev-vdW-DF2 its top was over 0.1 eV lower (about 14% of a typical barrier) in 24, and that much higher in 11. Only 10 of the lower ones were converged saddles that lead to the products, and those were at most 0.5 eV lower.", "As a test of the program alone, VASP made r²SCAN+rVV10 single points on the same structures for 1099 steps of smaller fragments without spin. Its barriers differed from our DFT code's by a mean 0.004 eV (0.6% of their mean size), and by at most 0.03."], "outcome": "On the lowest proposed path DFT couldn't converge this step's saddle, so the barrier is only an estimate, which may be too high or too low. The top is no stationary point: DFT relaxed it with its reacting coordinates held where PET-MAD's path was highest, and with springs on any other bond within the adsorbate that was about to part. ", "reaction_energy_eV": {"rev-vdW-DF2": -1.9, "r²SCAN+rVV10": -2.2, "optB88-vdW": -1.92, "RPBE": -1.65, "range": "0.55 eV, 29% of their mean size (0.30 eV without RPBE)", "signs": "agree"}, "in_rev-vdW-DF2": {"apart": {"CH3F*": "no bond to the slab", "CH3*": "C to 1 Si", "F*": "F to 1 Si"}, "at_the_top": {"bonds_to_the_slab_Å": {"F5–Si(s)": [1.64]}, "own_bonds_Å": {"C1–H2": 1.09, "C1–H3": 1.09, "C1–H4": 1.09}, "bader_charge_e": -0.75, "bader_charges_e": {"C1": -0.04, "H2": 0.06, "H3": 0.04, "H4": 0.06, "F5": -0.86}, "work_function_eV": {"clean": 5.15, "with_it": 5.06}, "moment_of_the_cell_μB": 0.85, "largest_move_of_a_slab_atom_Å": 0.07, "wavenumbers_cm-1": "46i 22 77 90 107 152 247 298 562 667 1357 1358 3023 3195 3217", "structure_Å": "C1 0.00 0.00 3.17; H2 -0.81 -0.63 3.53; H3 0.75 -0.41 2.49; H4 0.11 1.01 3.55; F5 -1.67 0.94 1.71; Si(s) -1.67 0.94 0.07"}}, "notes": ["No barrier was sought between the gas and its adsorbed state."], "run_times": ["a search for a fragment's poses with the learned potential PET-MAD (113 atoms): 315 s on 16 vCPUs (AMD EPYC).", "a search for a step's saddles with the learned potential PET-MAD (113 atoms): 1,210 s on 16 vCPUs (AMD EPYC).", "rev-vdW-DF2 search for a saddle and its ends in our DFT code, with the learned potential PET-MAD choosing the steps, 2 runs (113 atoms): 3,938 to 7,088 s each on 16 vCPUs (AMD EPYC).", "rev-vdW-DF2 relaxation of a slab in our DFT code (108 atoms): 32 s on 16 vCPUs (AMD EPYC).", "rev-vdW-DF2 single point on a slab in our DFT code, with a search for lower electronic states, 3 runs (108 to 113 atoms): 19 to 524 s each on 16 vCPUs (AMD EPYC).", "r²SCAN+rVV10 single point on a slab in our DFT code, with a search for lower electronic states (108 atoms): 115 s on 16 vCPUs (AMD EPYC).", "optB88-vdW single point on a slab in our DFT code, with a search for lower electronic states (108 atoms): 45 s on 16 vCPUs (AMD EPYC).", "RPBE single point on a slab in our DFT code, with a search for lower electronic states (108 atoms): 34 s on 16 vCPUs (AMD EPYC).", "searches for saddles and their ends with a learned potential, and not DFT (113 atoms): 25 s on one shared H100.", "r²SCAN+rVV10 single point on a slab in our DFT code, with a search for lower electronic states, 2 runs (113 atoms): 193 to 209 s each on 32 vCPUs (AMD EPYC, Intel Xeon).", "optB88-vdW single point on a slab in our DFT code, with a search for lower electronic states, 2 runs (113 atoms): 171 to 233 s each on 32 vCPUs (AMD EPYC, Intel Xeon).", "RPBE single point on a slab in our DFT code, with a search for lower electronic states, 2 runs (113 atoms): 146 to 180 s each on 32 vCPUs (Intel Xeon).", "rev-vdW-DF2 force constants of an adsorbate by finite differences in our DFT code, 2 runs (113 atoms): 647 to 1,590 s each on 16 vCPUs (AMD EPYC, Intel Xeon).", "rev-vdW-DF2 single point on a slab in our DFT code, with a search for lower electronic states (113 atoms): 258 s on 32 vCPUs (Intel Xeon)."]}